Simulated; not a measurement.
{"material": "Fe(110) on NaF(110) (rock salt structure)", "family": "metal films on oxides and halides", "design": {"metal": "Fe(110)", "substrate": "NaF(110)"}, "interface": "Fe(110) on NaF(110) (rock salt structure)", "metal_structure": "bcc", "model": "A clean film on a clean face, at 0 K. It is strained to a common cell with at least six of its atoms to a layer, and never to a smaller one or a multiple of that, even where the two lattices match, so it usually meets the face at many different sites. The work of adhesion is the work to part them, or twice the metal's surface energy if that is less. The contact angle follows from it by the Young–Dupré equation.", "method": "r²SCAN+rVV10 with PAW at 450 eV, in the DFT code. The learned potential PET-MAD searched for the face's reconstruction and the film's placing, and DFT relaxed the lowest that it found, with the ceramic's lower half held and the film's outer layers rigid. There is no dipole correction. Each material's crystal and surface energy, and an insulator's band edges, were calculated once beforehand, and aren't among this design's timed runs.", "check_against_measurements": {"summary": "The work of adhesion was compared with published wetting, mostly read at second hand (Harding 1970, Ogino 1973, Li 1992, Gladkikh 2015, and others). Nearly all is of liquid drops, whose works were divided by 0.78, the median ratio of the liquids' measured tensions to the calculated surface energies. On 46 pairs, changes were 0.73 J/m² off, against 0.84 for predicting none, but changes of substrate alone were no better than predicting none, and Fe, Co and Ni on silica came out about 1 J/m² too low. So the least change is supported only for a change of metal. A single contact angle, fitted to all pairs, does better, at 0.60. Pairs that reacted in the laboratory were left out, though some are allowed here, such as Ti on MgO. The angle was not scored, and the height and the barrier are unchecked. Three pairs that were found later, on Y₂O₃ and BaTiO₃, were missed by 0.4 to 0.6 J/m², and leave those figures nearly as they are. Only 16 of the listed crystals were compared, so the rest are unchecked, as are films of Sb, Bi and compounds.", "properties": {"work of adhesion": {"bar": "missed, with an error in a change of 0.73 J/m² where at most 0.45 was allowed, and 73% of signs right where 80% were needed", "least_change_taken_as_resolved": "0.8 J/m²"}}, "failed": {"a work of adhesion's change between two substrates": "an error in a change of 0.68 J/m², against a bar of 0.45 and 0.60 for predicting no change"}}, "warnings": ["PET-MAD has no spin and distorts iron films, so this placing is little better than random. A defect left in the film can lower the work by about 0.25 J/m².", "The pair was screened for reactions by a potential with no spin, which can miss this metal's."], "work_of_adhesion_J_per_m2": 0.85, "work_to_part_J_per_m2": 0.85, "work_to_part_before_sides_relax_J_per_m2": 1.17, "work_to_part_by_PET_MAD_J_per_m2": 0.97, "given_back_as_sides_relax_J_per_m2": {"film": 0.27, "ceramic": 0.05}, "contact_angle_degrees": 134, "metal_surface_energy_J_per_m2": 2.84, "ceramic_surface_energy_mean_of_both_faces_J_per_m2": 0.83, "first_layer_above_highest_ceramic_atom_angstrom": 2.4, "first_layer_to_nearest_ceramic_atom": {"Fe–F": {"least_angstrom": 2.12, "mean_angstrom": 2.98, "film_atoms": 8, "film_atoms_near_the_least": 3, "near_means_within_angstrom": 0.35}, "Fe–Na": {"least_angstrom": 2.79, "mean_angstrom": 3.14, "film_atoms": 8, "film_atoms_near_the_least": 4, "near_means_within_angstrom": 0.35}}, "in_the_top_angstrom_of_a_cell_of_the_bare_face": "1 F and 1 Na", "area_angstrom2": 44.3, "film_principal_strains": [-0.0195, -0.0195], "angle_as_laid_between_film_shortest_in_plane_bond_and_face_shortest_repeat_degrees": 0.0, "k_mesh": [5, 3, 1], "electron_barrier_with_HSE06_edges_eV": 2.77, "ceramic_HSE06_gap_on_its_mesh_eV": 8.73, "barrier_range_over_the_middle_atoms_eV": 0.2, "barrier_definition": "The bulk's HSE06 conduction edge, lined up on the electrostatic potential at the slab's middle atoms, less the slab's r²SCAN+rVV10 Fermi level. The range is the span of those atoms' line-ups. That span is between single sites of a thin, relaxed slab, and isn't the mean's error. In 173 test designs the innermost atoms alone moved the mean by at most about 0.25 eV.", "bulk_HSE06_and_r2SCAN_edges_seconds_on_16_CPUs": 4, "structure_relaxed_by_PET_MAD": {"cell_angstrom": [[3.232, 4.571, 0.0], [-6.464, 4.571, 0.0], [0.0, 0.0, 27.121]], "elements": ["F", "F", "F", "Na", "Na", "Na", "F", "F", "F", "Na", "Na", "Na", "F", "F", "F", "Na", "Na", "Na", "F", "F", "F", "Na", "Na", "Na", "F", "F", "F", "Na", "Na", "Na", "F", "F", "F", "Na", "Na", "Na", "Fe", "Fe", "Fe", "Fe", "Fe", "Fe", "Fe", "Fe", "Fe", "Fe", "Fe", "Fe", "Fe", "Fe", "Fe", "Fe", "Fe", "Fe", "Fe", "Fe", "Fe", "Fe", "Fe", "Fe", "Fe", "Fe", "Fe", "Fe", "Fe", "Fe", "Fe", "Fe"], "positions_angstrom": [[-3.232, 6.853, 5.5], [-0.0, 2.282, 5.5], [-0.0, 6.853, 5.5], [-3.231, 4.568, 5.534], [-3.231, 9.138, 5.534], [0.001, 4.568, 5.534], [-1.615, 4.569, 7.065], [-4.847, 4.569, 7.065], [1.616, 4.569, 7.065], [-1.616, 6.854, 7.053], [-4.848, 6.854, 7.053], [-1.616, 2.283, 7.053], [-3.232, 6.856, 8.72], [-0.0, 2.285, 8.72], [-3.232, 2.285, 8.72], [-3.232, 4.571, 8.72], [0.0, 0.0, 8.72], [-0.0, 4.571, 8.72], [-1.61, 4.56, 10.405], [-4.847, 4.574, 10.38], [1.615, 4.579, 10.414], [-1.615, 6.846, 10.288], [1.616, 2.298, 10.295], [-1.613, 2.283, 10.301], [-3.22, 6.858, 11.942], [0.013, 2.315, 12.011], [-0.004, 6.825, 11.977], [-3.256, 4.56, 11.978], [3.266, 4.583, 11.99], [-0.006, 4.564, 12.037], [-1.806, 4.58, 13.683], [-4.833, 4.577, 13.648], [1.838, 4.592, 13.713], [-1.627, 6.856, 13.483], [1.672, 2.28, 13.489], [-1.635, 2.279, 13.498], [-0.358, 7.013, 16.114], [0.012, 4.538, 15.91], [-4.09, 9.159, 15.752], [-2.831, 7.06, 16.09], [-2.336, 4.624, 15.74], [2.064, 7.031, 16.154], [-5.249, 7.026, 16.155], [-1.596, 9.15, 15.709], [0.748, 8.014, 17.766], [1.21, 5.502, 17.672], [-2.846, 10.038, 17.617], [-1.669, 7.998, 17.752], [-1.237, 5.513, 17.665], [-0.061, 3.413, 17.832], [-4.089, 7.997, 17.781], [-3.658, 5.489, 17.604], [-0.714, 7.123, 19.603], [0.094, 4.838, 19.603], [-3.946, 9.408, 19.603], [-3.138, 7.123, 19.603], [-2.33, 4.838, 19.603], [1.71, 7.123, 19.603], [-5.562, 7.123, 19.603], [-1.522, 9.408, 19.603], [0.094, 8.266, 21.621], [0.902, 5.98, 21.621], [-3.138, 10.551, 21.621], [-2.33, 8.266, 21.621], [-1.522, 5.98, 21.621], [-0.714, 3.695, 21.621], [-4.754, 8.266, 21.621], [-3.946, 5.98, 21.621]]}, "structure_relaxed_by_DFT": {"cell_angstrom": [[3.232, 4.571, 0.0], [-6.464, 4.571, 0.0], [0.0, 0.0, 27.121]], "elements": ["F", "F", "F", "Na", "Na", "Na", "F", "F", "F", "Na", "Na", "Na", "F", "F", "F", "Na", "Na", "Na", "F", "F", "F", "Na", "Na", "Na", "F", "F", "F", "Na", "Na", "Na", "F", "F", "F", "Na", "Na", "Na", "Fe", "Fe", "Fe", "Fe", "Fe", "Fe", "Fe", "Fe", "Fe", "Fe", "Fe", "Fe", "Fe", "Fe", "Fe", "Fe", "Fe", "Fe", "Fe", "Fe", "Fe", "Fe", "Fe", "Fe", "Fe", "Fe", "Fe", "Fe", "Fe", "Fe", "Fe", "Fe"], "positions_angstrom": [[-3.232, 6.853, 5.5], [-0.0, 2.282, 5.5], [-0.0, 6.853, 5.5], [-3.231, 4.568, 5.534], [-3.231, 9.138, 5.534], [0.001, 4.568, 5.534], [-1.615, 4.569, 7.065], [-4.847, 4.569, 7.065], [1.616, 4.569, 7.065], [-1.616, 6.854, 7.053], [-4.848, 6.854, 7.053], [-1.616, 2.283, 7.053], [-3.232, 6.856, 8.72], [0.0, 2.285, 8.72], [-3.232, 2.285, 8.72], [-3.232, 4.571, 8.72], [0.0, 0.0, 8.72], [0.0, 4.571, 8.72], [-1.603, 4.575, 10.363], [-4.84, 4.581, 10.338], [1.619, 4.586, 10.365], [-1.608, 6.855, 10.291], [1.618, 2.307, 10.291], [-1.61, 2.296, 10.303], [-3.222, 6.879, 11.904], [0.015, 2.325, 11.936], [0.004, 6.859, 11.935], [-3.238, 4.586, 11.942], [3.273, 4.602, 11.944], [0.017, 4.592, 12.032], [-1.735, 4.598, 13.584], [-4.813, 4.603, 13.572], [1.803, 4.605, 13.603], [-1.624, 6.878, 13.459], [1.648, 2.326, 13.458], [-1.61, 2.31, 13.482], [-0.635, 6.91, 16.197], [0.148, 4.603, 16.096], [-3.949, 9.182, 15.679], [-3.075, 6.894, 16.167], [-2.231, 4.606, 15.676], [1.781, 6.898, 16.266], [-5.508, 6.869, 16.209], [-1.477, 9.173, 15.694], [0.215, 8.042, 18.102], [0.967, 5.717, 18.156], [-3.075, 10.268, 18.097], [-2.203, 8.03, 18.089], [-1.471, 5.721, 18.095], [-0.59, 3.456, 18.163], [-4.625, 8.026, 18.1], [-3.89, 5.711, 18.08], [-0.593, 6.853, 20.169], [0.215, 4.567, 20.169], [-3.825, 9.138, 20.169], [-3.017, 6.853, 20.169], [-2.209, 4.567, 20.169], [1.831, 6.853, 20.169], [-5.44, 6.853, 20.169], [-1.401, 9.138, 20.169], [0.215, 7.995, 22.187], [1.023, 5.71, 22.187], [-3.017, 10.281, 22.187], [-2.209, 7.995, 22.187], [-1.401, 5.71, 22.187], [-0.593, 3.425, 22.187], [-4.632, 7.995, 22.187], [-3.824, 5.71, 22.187]]}, "run_times": ["search of a film's placings with PET-MAD (68 atoms): 54 s on 16 vCPUs (AMD EPYC).", "r²SCAN+rVV10 relaxation of a slab, 5 runs (32 to 68 atoms): 50 to 873 s each on 16 vCPUs (AMD EPYC, Intel Xeon).", "r²SCAN+rVV10 levels of a slab (68 atoms): 97 s on 16 vCPUs (AMD EPYC)."]}